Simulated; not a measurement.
{"material": "amorphous SiO₂/largely crystalline HfO₂ with an oxide layer of 75% Ge and 25% Pa", "family": "dipole layers between amorphous silica and largely crystalline hafnia", "design": {"dopant": "Pa", "codopant": "Ge", "share": 75}, "added_cations_1e14_per_cm2": {"Ge": 5.44, "Pa": 1.81}, "method": "Learned potentials made this structure. NEP89 quenched the two films, and PET-MAD relaxed them, and then, with every mass set to 25 u, melted the middle of the stack at 5000 K, held it at 3200 K for 4.5 ps, cooled it to 1400 K in 9 ps and then to 100 K, and relaxed it. r²SCAN at 500 eV (PAW, Γ point, dipole correction) then relaxed it for up to 12 steps, towards 0.12 eV/Å. Atoms tagged 0 stayed where the potentials put them, and those tagged 2 moved as one body. The undoped stacks' and crystalline oxides' values were calculated beforehand in the DFT code, with the same PAW files. A threshold shift is the vacuum step of a blank, which is the same stack with a layer of HfO₂, less this stack's.", "check_against_measurements": "This method missed its check: for six elements, differences between mean shifts were 0.32 V off, where 0.25 was allowed and predicting no change gives 0.44. That supports a large change's direction, and not its size. The other quantities are unchecked. No measured shift was compared for Ge. No measured shift was compared for Pa.", "limits": "There is no silicon channel, gate metal or fixed charge, and the layer was put at the interface by hand. The potentials have no explicit long-range electrostatics. PET-MAD's energies favour large dipoles more than r²SCAN's do, so it probably exaggerates differences between layers. The slab's free faces can set its gap. The melt's height is fixed by an assumed volume for each oxide, which the added thickness mostly repeats.", "note": "This is one small glass. Its step scatters from glass to glass by 0.6 to 1.2 V, depending on the layer, so only the mean of many is a prediction. A state's shares are as the DFT code divides it among the atoms, and another division would give other shares.", "zero_of_the_shifts": "The blank only adds HfO₂ to HfO₂, which should shift nothing, yet its vacuum step lies 0.26 ± 0.05 V from that of the stack with no layer, for an unknown cause. So the zero of these shifts is unsure by about that much, and those from the blank were mostly more negative than the measured ones. This layer's mean shift is negative from the blank and positive from the stack with no layer, so the calculation doesn't show which way it moves a threshold.", "threshold_shift_of_all_cells_V": {"mean": -0.126, "standard_error": 0.066, "cells": 125, "mean_from_the_stack_with_no_layer": 0.135}, "r2SCAN": {"vacuum_step_hafnia_less_silica_eV": -0.567, "slab_gap_eV": 2.8, "highest_filled_state_shares": {"O": 0.95, "Si": 0.0, "Hf": 0.04, "Ge": 0.01, "Pa": 0.0}, "lowest_empty_state_shares": {"O": 0.09, "Si": 0.0, "Hf": 0.0, "Ge": 0.0, "Pa": 0.91}, "threshold_shift_V": -0.982, "largest_force_left_eV_per_angstrom": 0.094, "dopants": {"Ge": {"effective_coordination_number": 3.94, "oxygen_bond_angstrom": 1.756, "share_of_its_oxygens_on_Si": 0.13, "share_of_its_oxygens_on_Hf": 0.87}, "Pa": {"effective_coordination_number": 3.77, "oxygen_bond_angstrom": 2.05, "share_of_its_oxygens_on_Si": 0.11, "share_of_its_oxygens_on_Hf": 0.89}}, "Si_O_Si_bridges": 44, "oxygens_on_one_Si": 8, "O_O_bonds": 0}, "structure_from_the_learned_potentials": {"cell_angstrom": [10.5, 10.5, 30.0], "elements": "O O Si O O O O O O O Si O O O Si Si O O Si Si O O Si Si O O Si O Si Si O Si Si Si Si Si O Si Si O Si O Si O O O O O Si O O O O O O Si O O O O O O O Si O O Si O O O O O Hf O O Hf O O O O O Hf Hf Hf O Hf O O O O Hf O O O Hf O O Hf Hf O O O O O O O Hf O O O Hf Hf Hf O O O O O O O O Hf O O O Hf Hf Hf O Hf O Hf O O Hf O O O O Hf Hf Hf O O O O O O Ge O O O Pa O Ge O O Ge Ge O O O O O Pa O Ge O Ge", "tags": "0101110100101101000010010111110001110000000001010000111101111101111110002112122122111122222122111122112112122111211221212211211212222112112212211111111111111111111111111", "positions_angstrom": [[8.918, 8.432, 8.676], [0.494, 8.595, 14.724], [9.775, 1.052, 7.442], [8.65, 10.476, 13.452], [9.059, 8.742, 11.401], [5.153, 1.095, 11.412], [4.837, 8.443, 8.274], [10.353, 6.871, 10.35], [6.283, 1.078, 8.89], [0.777, 1.049, 6.855], [8.013, 9.549, 12.309], [5.702, 6.305, 5.846], [0.637, 9.522, 9.988], [4.877, 6.665, 10.275], [7.134, 6.383, 6.718], [4.074, 10.355, 11.566], [3.78, 4.45, 5.591], [2.109, 9.531, 5.73], [1.842, 8.138, 6.571], [5.511, 2.351, 8.244], [5.435, 8.156, 17.477], [2.535, 3.349, 7.544], [4.111, 5.93, 6.241], [8.008, 4.046, 10.737], [6.579, 3.515, 8.021], [7.42, 2.379, 14.461], [0.704, 0.688, 9.985], [4.052, 4.649, 11.844], [5.434, 8.102, 13.362], [9.88, 8.417, 10.053], [4.159, 5.885, 7.865], [8.142, 3.76, 7.743], [2.794, 3.078, 9.113], [1.56, 1.46, 12.548], [2.43, 4.353, 11.67], [10.291, 5.93, 11.705], [8.94, 2.442, 7.143], [2.239, 0.499, 6.428], [9.228, 8.556, 7.085], [8.087, 7.658, 6.316], [5.133, 6.892, 8.708], [8.111, 5.044, 6.718], [3.501, 2.99, 6.28], [4.367, 2.756, 9.313], [4.866, 2.257, 6.77], [0.386, 1.217, 11.467], [2.849, 6.98, 5.922], [6.662, 4.924, 11.138], [3.508, 9.333, 8.603], [3.264, 0.193, 7.709], [6.653, 6.576, 8.26], [2.259, 8.384, 8.14], [7.305, 10.371, 11.089], [1.335, 5.458, 12.045], [2.118, 2.98, 12.464], [5.1, 4.493, 17.136], [0.204, 7.961, 6.628], [2.256, 4.228, 10.058], [7.399, 2.521, 10.965], [5.423, 6.55, 12.847], [7.115, 10.018, 15.994], [2.808, 0.475, 12.302], [8.663, 4.085, 9.254], [6.568, 1.17, 10.55], [3.612, 9.782, 10.132], [9.268, 4.632, 11.575], [5.272, 5.688, 11.494], [1.962, 1.66, 9.524], [1.51, 5.697, 15.192], [9.102, 10.183, 6.833], [2.8, 1.732, 5.497], [9.939, 0.973, 9.062], [0.021, 8.189, 24.076], [5.19, 5.21, 20.971], [0.228, 8.251, 18.675], [7.021, 2.941, 24.078], [10.471, 5.856, 18.958], [1.774, 4.234, 24.45], [3.521, 1.466, 22.689], [2.566, 5.024, 18.36], [0.019, 9.44, 22.492], [3.521, 2.94, 24.076], [1.853, 6.909, 18.899], [10.443, 9.616, 20.281], [2.163, 1.282, 18.282], [7.22, 8.812, 20.409], [8.771, 1.795, 24.503], [3.521, 6.716, 22.691], [7.022, 6.716, 22.69], [8.77, 9.484, 24.45], [8.771, 5.603, 22.978], [8.706, 0.228, 20.847], [0.022, 6.718, 22.687], [1.77, 1.793, 24.501], [10.408, 6.713, 14.86], [8.752, 5.163, 20.89], [5.345, 4.665, 18.696], [0.057, 4.355, 20.351], [3.521, 8.19, 24.078], [5.271, 1.794, 24.502], [1.859, 5.624, 20.758], [10.109, 0.348, 18.75], [0.02, 1.467, 22.69], [9.306, 6.702, 16.676], [2.706, 8.316, 20.047], [5.272, 7.044, 24.502], [8.368, 0.771, 15.24], [7.02, 9.439, 22.494], [0.02, 4.191, 22.496], [9.836, 6.749, 12.99], [8.313, 1.406, 19.197], [0.323, 1.861, 17.471], [7.022, 8.188, 24.077], [7.218, 10.092, 18.767], [2.666, 7.622, 17.201], [5.267, 4.234, 24.451], [8.768, 4.236, 24.452], [6.963, 8.596, 13.134], [7.021, 1.466, 22.69], [9.251, 4.844, 14.764], [8.773, 7.043, 24.503], [5.271, 0.353, 22.977], [7.041, 2.615, 20.009], [2.614, 10.161, 15.749], [3.521, 4.19, 22.492], [2.247, 4.314, 16.364], [6.933, 4.521, 20.193], [1.77, 0.354, 22.975], [5.466, 7.804, 20.623], [5.271, 5.604, 22.978], [5.27, 9.484, 24.451], [8.77, 0.355, 22.977], [7.021, 4.189, 22.494], [0.27, 3.893, 17.05], [3.556, 4.332, 20.174], [1.769, 9.484, 24.448], [7.965, 4.66, 18.356], [4.063, 2.41, 19.986], [3.521, 9.438, 22.493], [0.021, 2.94, 24.078], [3.549, 1.247, 16.499], [1.77, 5.604, 22.978], [1.77, 7.043, 24.503], [1.727, 3.112, 20.47], [4.82, 1.394, 14.909], [1.749, 0.275, 20.828], [4.066, 3.249, 16.967], [4.563, 9.091, 12.426], [4.149, 8.919, 20.806], [8.587, 1.983, 17.088], [7.658, 7.361, 18.88], [3.812, 3.941, 14.513], [5.486, 3.131, 14.149], [9.87, 2.787, 19.314], [6.132, 9.757, 17.4], [9.094, 8.223, 20.697], [5.133, 10.37, 20.82], [9.3, 7.117, 18.442], [1.047, 10.173, 15.052], [10.26, 0.407, 16.061], [4.759, 8.08, 14.841], [0.898, 0.999, 13.912], [4.29, 5.73, 16.412], [6.312, 4.223, 16.075], [8.613, 4.374, 16.532], [1.833, 2.346, 16.046], [2.52, 1.612, 19.969], [4.864, 0.374, 17.665], [4.208, 7.499, 16.417]]}, "structure_after_r2SCAN": {"cell_angstrom": [10.5, 10.5, 30.0], "elements": "O O Si O O O O O O O Si O O O Si Si O O Si Si O O Si Si O O Si O Si Si O Si Si Si Si Si O Si Si O Si O Si O O O O O Si O O O O O O Si O O O O O O O Si O O Si O O O O O Hf O O Hf O O O O O Hf Hf Hf O Hf O O O O Hf O O O Hf O O Hf Hf O O O O O O O Hf O O O Hf Hf Hf O O O O O O O O Hf O O O Hf Hf Hf O Hf O Hf O O Hf O O O O Hf Hf Hf O O O O O O Ge O O O Pa O Ge O O Ge Ge O O O O O Pa O Ge O Ge", "tags": "0101110100101101000010010111110001110000000001010000111101111101111110002112122122111122222122111122112112122111211221212211211212222112112212211111111111111111111111111", "positions_angstrom": [[8.918, 8.432, 8.676], [0.557, 8.907, 14.7], [9.775, 1.052, 7.442], [8.7, 10.694, 13.499], [9.134, 8.876, 11.436], [5.123, 1.094, 11.335], [4.837, 8.443, 8.274], [10.346, 6.914, 10.376], [6.283, 1.078, 8.89], [0.777, 1.049, 6.855], [8.11, 9.708, 12.363], [5.702, 6.305, 5.846], [0.662, 9.539, 9.955], [4.891, 6.718, 10.28], [7.134, 6.383, 6.718], [4.086, 10.352, 11.549], [3.78, 4.45, 5.591], [2.109, 9.531, 5.73], [1.842, 8.138, 6.571], [5.511, 2.351, 8.244], [5.9, 8.378, 17.413], [2.535, 3.349, 7.544], [4.111, 5.93, 6.241], [8.015, 4.096, 10.742], [6.579, 3.515, 8.021], [7.381, 2.673, 14.499], [0.709, 0.7, 9.988], [4.098, 4.765, 11.881], [5.568, 8.206, 13.364], [9.888, 8.461, 10.068], [4.159, 5.885, 7.865], [8.142, 3.76, 7.743], [2.794, 3.078, 9.113], [1.642, 1.502, 12.523], [2.506, 4.401, 11.638], [10.327, 5.979, 11.736], [8.94, 2.442, 7.143], [2.239, 0.499, 6.428], [9.228, 8.556, 7.085], [8.087, 7.658, 6.316], [5.133, 6.892, 8.708], [8.111, 5.044, 6.718], [3.501, 2.99, 6.28], [4.367, 2.756, 9.313], [4.866, 2.257, 6.77], [0.432, 1.211, 11.487], [2.849, 6.98, 5.922], [6.688, 4.996, 11.126], [3.508, 9.333, 8.603], [3.264, 0.193, 7.709], [6.653, 6.576, 8.26], [2.259, 8.384, 8.14], [7.359, 10.48, 11.143], [1.356, 5.439, 12.037], [2.272, 2.978, 12.35], [5.389, 4.802, 17.304], [0.204, 7.961, 6.628], [2.336, 4.291, 10.025], [7.373, 2.587, 10.949], [5.56, 6.64, 12.857], [7.296, 10.476, 16.081], [2.813, 0.412, 12.332], [8.663, 4.085, 9.254], [6.562, 1.217, 10.554], [3.578, 9.763, 10.134], [9.26, 4.707, 11.599], [5.324, 5.778, 11.509], [1.952, 1.69, 9.527], [1.744, 6.111, 15.338], [9.102, 10.183, 6.833], [2.8, 1.732, 5.497], [9.939, 0.973, 9.062], [0.373, 8.632, 24.209], [5.514, 5.664, 21.095], [0.602, 8.687, 18.831], [7.373, 3.384, 24.211], [10.796, 6.284, 19.045], [2.126, 4.677, 24.583], [3.873, 1.909, 22.822], [2.883, 5.382, 18.462], [0.371, 9.883, 22.625], [3.873, 3.382, 24.209], [2.206, 7.307, 19.03], [10.756, 10.047, 20.413], [2.407, 1.735, 18.386], [7.568, 9.338, 20.534], [9.123, 2.238, 24.636], [3.873, 7.16, 22.824], [7.374, 7.159, 22.823], [9.121, 9.927, 24.583], [9.123, 6.046, 23.11], [9.003, 0.682, 20.944], [0.374, 7.161, 22.82], [2.122, 2.236, 24.634], [10.594, 6.988, 14.894], [9.1, 5.593, 21.031], [5.587, 4.954, 18.861], [0.373, 4.786, 20.454], [3.873, 8.633, 24.21], [5.622, 2.236, 24.635], [2.193, 6.041, 20.866], [10.402, 0.787, 18.864], [0.372, 1.91, 22.823], [9.646, 7.107, 16.776], [3.09, 8.711, 20.172], [5.624, 7.486, 24.635], [8.512, 1.16, 15.229], [7.372, 9.882, 22.627], [0.372, 4.634, 22.629], [9.992, 6.854, 13.018], [8.597, 1.835, 19.274], [0.566, 2.226, 17.507], [7.374, 8.632, 24.21], [7.419, 10.62, 18.85], [3.049, 7.995, 17.345], [5.619, 4.677, 24.584], [9.119, 4.679, 24.585], [7.091, 8.72, 13.185], [7.373, 1.91, 22.823], [9.417, 5.192, 14.993], [9.125, 7.486, 24.636], [5.623, 0.796, 23.11], [7.371, 3.064, 20.117], [2.649, 10.447, 15.898], [3.873, 4.633, 22.625], [2.519, 4.667, 16.419], [7.257, 4.956, 20.363], [2.122, 0.797, 23.108], [5.848, 8.275, 20.71], [5.623, 6.047, 23.111], [5.622, 9.927, 24.584], [9.121, 0.798, 23.11], [7.372, 4.632, 22.627], [0.572, 4.266, 17.123], [3.876, 4.732, 20.322], [2.121, 9.927, 24.581], [8.184, 5.407, 18.571], [4.348, 2.808, 20.078], [3.873, 9.881, 22.626], [0.373, 3.383, 24.211], [3.692, 1.474, 16.595], [2.122, 6.047, 23.111], [2.122, 7.486, 24.635], [2.015, 3.515, 20.618], [4.795, 1.718, 14.927], [2.075, 0.684, 20.95], [4.436, 3.525, 16.925], [4.675, 9.114, 12.38], [4.508, 9.368, 20.931], [8.837, 2.433, 17.139], [8.081, 8.101, 18.886], [3.762, 4.318, 14.591], [5.518, 3.54, 14.463], [10.12, 3.283, 19.34], [6.396, 10.058, 17.51], [9.412, 8.688, 20.895], [5.499, 10.82, 20.961], [9.665, 7.59, 18.512], [1.122, 10.458, 15.12], [10.378, 0.762, 16.118], [4.909, 8.245, 14.84], [1.005, 1.269, 13.956], [4.583, 6.008, 16.515], [6.657, 4.586, 16.3], [8.915, 4.808, 16.833], [2.069, 2.673, 16.111], [2.798, 2.03, 20.071], [4.951, 0.46, 17.724], [4.535, 7.784, 16.497]]}, "run_times": ["melt and quench of 2 cells with the learned potential PET-MAD, 64 runs (169 atoms): 3,075 to 6,263 s each on 4 vCPUs (AMD EPYC, Intel Xeon).", "r²SCAN relaxation, 128 runs (169 atoms): 196 to 2,552 s each on 16 vCPUs (AMD EPYC, Intel Xeon).", "HSE06 single point, 4 runs (169 atoms): 433 to 587 s each on 16 vCPUs (AMD EPYC)."]}